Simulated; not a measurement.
{"material": "amorphous Ge₄₃Si₁₇Se₄₀", "nominal_atomic_percent": {"Ge": 43.0, "Se": 40.0, "Si": 17.0}, "how_its_cells_were_made": "A learned potential (a NEP) cooled 6 melts of about 100 atoms (starting temperature 1200 K) at 0.7 K/ps, under 0.3 GPa, and another, PET-MAD, annealed them. VASP, in r²SCAN+rVV10 without spin, then relaxed each glass's atoms and volume at 0 K. The melts were cooled under a load, which was chosen to bring six trial glasses near their measured densities. So fast a quench leaves more disorder than a real glass has, and the composition may really crystallise or unmix.", "cell": "Number 2 of 6. One cell's values scatter about the glass's.", "atoms_in_the_cell": {"Ge": 43, "Se": 40, "Si": 17}, "structure": {"method": "A learned potential's quench, last relaxed in r²SCAN+rVV10 by our DFT code.", "cubic_cell_side_angstrom": 13.729, "positions_angstrom": {"Ge": [[7.22, 10.44, 12.59], [7.22, 11.17, 4.6], [10.24, 10.52, 9.45], [9.18, 7.73, 11.34], [9.29, 11.7, 13.11], [10.81, 11.85, 6.48], [10.72, 8.03, 0.95], [10.87, 1.65, 6.3], [4.07, 7.3, 8.09], [3.88, 2.14, 6.02], [11.12, 10.21, 13.56], [12.77, 7.08, 13.57], [11.19, 6.41, 10.51], [8.36, 11.97, 6.66], [5.01, 7.7, 1.49], [8.33, 10.51, 2.51], [4.59, 2.72, 3.79], [6.96, 9.12, 0.88], [5.83, 4.88, 3.97], [11.89, 3.87, 6.93], [7.85, 11.0, 9.05], [10.64, 5.74, 8.17], [5.2, 12.6, 4.36], [7.22, 9.06, 10.52], [11.18, 9.22, 11.35], [0.41, 0.5, 7.98], [8.56, 7.43, 0.02], [5.15, 7.29, 3.95], [6.48, 8.98, 5.43], [4.31, 13.41, 6.62], [7.41, 1.9, 8.08], [0.57, 8.95, 4.02], [1.85, 13.06, 6.31], [9.67, 13.68, 11.61], [0.34, 3.01, 7.8], [8.53, 0.72, 6.24], [12.89, 5.11, 4.94], [11.8, 13.67, 7.83], [13.24, 7.75, 11.1], [12.37, 10.45, 3.21], [2.73, 7.83, 0.33], [12.43, 0.83, 4.34], [9.93, 7.81, 6.75]], "Se": [[2.25, 8.71, 9.15], [3.82, 2.4, 12.24], [1.03, 0.32, 4.32], [8.41, 5.22, 8.94], [11.48, 9.67, 7.45], [0.32, 1.19, 11.86], [1.37, 4.43, 4.4], [11.41, 5.08, 2.99], [2.52, 6.28, 12.25], [2.99, 2.97, 2.07], [3.8, 10.8, 3.33], [2.8, 9.8, 12.69], [12.6, 4.38, 13.31], [2.93, 12.88, 10.48], [12.95, 1.62, 2.08], [12.94, 11.21, 1.01], [2.84, 13.36, 0.53], [7.65, 8.23, 7.4], [9.39, 7.67, 4.43], [5.92, 12.35, 12.1], [11.13, 12.43, 4.11], [5.36, 7.45, 10.65], [0.95, 4.55, 9.55], [6.09, 0.43, 9.34], [4.59, 3.87, 9.22], [8.04, 4.88, 2.98], [8.08, 1.41, 4.01], [7.36, 2.95, 11.62], [3.04, 7.56, 5.15], [0.72, 7.29, 1.59], [9.78, 2.26, 0.74], [5.42, 5.52, 0.48], [4.87, 10.14, 6.94], [13.21, 11.6, 10.42], [10.89, 2.68, 10.29], [6.26, 1.23, 0.94], [12.98, 7.41, 5.56], [8.67, 12.6, 1.49], [1.26, 10.58, 6.24], [6.58, 5.04, 6.22]], "Si": [[8.82, 3.86, 13.12], [2.15, 3.74, 6.45], [3.19, 8.19, 11.11], [11.62, 3.35, 1.52], [10.31, 9.21, 2.96], [10.76, 4.44, 11.84], [7.66, 5.38, 0.8], [6.0, 0.89, 3.18], [11.17, 12.63, 9.94], [8.68, 3.11, 9.73], [0.75, 13.45, 10.17], [2.85, 5.11, 8.29], [2.49, 0.56, 12.22], [4.04, 1.6, 0.62], [5.6, 3.26, 7.26], [3.27, 9.88, 5.38], [7.56, 12.9, 10.56]]}}, "density": {"method": "The volume that VASP's r²SCAN+rVV10 gave after the learned potential's quench.", "known_error": "It was about 4% under the measured density in 32 chalcogenide glasses and films.", "g_per_cm3": 4.34}, "thermal_conductivity": {"method": "Calculated by the harmonic theory of Allen and Feldman, in r²SCAN+rVV10 without spin, by our plane-wave PAW DFT code. That relaxed the cell's atoms again at its volume, to 0.003 eV/Å, and found its force constants by perturbation theory, at 300 eV and Γ. They were interpolated to 4×4×4 wavevectors, with the long-ranged forces of the Born charges. A mode's diffusivity sums its couplings to the others by the heat flux, and we gave that sum's delta function a Gaussian's standard deviation of 0.51 meV, which is four spacings of the lower half of the modes. The modes have Bose–Einstein statistics, and the structure is frozen at every temperature. Anharmonicity, the long free paths of sound waves, any electrons' heat and a film's interfaces are left out.", "known_error": "It usually reads low, and it failed its check on changes. For about 35 chalcogenide glasses and films at room temperature, it gave a median of about 0.75 of the measured value, and 0.6 to 1.15 for eight in ten. Most bulk selenides read about 0.7, as did Ge₂Sb₂Te₅, the best-measured film, while one laboratory's films and two Te-rich glasses mostly read high. It followed the changes among bulk Ge–Ga–Se glasses, but among like tellurides it did worse than assuming none. Other temperatures are unchecked, and many such glasses soften or crystallise below 600 K.", "at_300_k_w_per_m_k": 0.225, "along_x_y_and_z_at_300_k_w_per_m_k": [0.203, 0.221, 0.252], "by_temperature_w_per_m_k": {"100 K": 0.195, "150 K": 0.212, "200 K": 0.219, "250 K": 0.223, "300 K": 0.225, "400 K": 0.227, "500 K": 0.228, "600 K": 0.229}}, "dielectric_response": {"method": "Perturbation theory in r²SCAN+rVV10 by our DFT code, on one shifted k-point, with the ions' part from the harmonic modes at Γ. One soft mode can dominate that part in a cell.", "known_error": "These weren't checked against measurements, and defect levels in a quenched cell's gap can inflate them. In 99 chalcogenide cells the electronic constant was a median 6% above that of a method in VASP, and the static one 9%. In this cell, the program warned that the k-points may be too few for this response.", "electronic_dielectric_constant": 11.9, "static_dielectric_constant": 16.8, "mean_born_charges_e": {"Ge": 0.88, "Se": -1.71, "Si": 1.8}}, "run_times": ["r²SCAN+rVV10 relaxation, perturbation theory with a field and Allen–Feldman sums in our DFT code (100 atoms): 815 s on 16 vCPUs (AMD EPYC)."]}